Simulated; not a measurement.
{"formula": "EuOF", "space_group": "R-3m", "property": "band gap", "method": {"name": "HSE06, without phonons or spin–orbit coupling", "program": "dft", "known_error": "We have no test on trivalent europium, whose empty 4f level may set the gap, and in our tests on three chalcogenides of divalent europium, whose gaps start from 4f levels, HSE06 was 1 to 1.5 eV narrower than the measured gap."}, "notes": ["Whether the gap is direct is judged in the zone of the magnetic cell, which is twice as large as the crystal's primitive cell and folds its bands.", "HSE06 with spin–orbit coupling isn't set up here for magnets.", "Spin–orbit coupling, which is left out, splits a partly filled f shell, and may change this gap markedly.", "The remaining notes are on the crystal's structure and ground state.", "r²SCAN puts Eu's filled 4f levels too high, which narrows the gap of a compound of divalent Eu or closes it, and its volume can be 5% too small. It also binds trivalent Eu too weakly, by about 0.6 eV for each Eu atom beyond its usual error, in our test against measurement.", "r²SCAN can choose the wrong magnetic order, or give one to a crystal that really has none."], "caution": "The crystal's structure or ground state is in some doubt; see the notes after the results.", "values": {"band_gap_eV": 3.31, "gap_type": "indirect", "least_direct_gap_eV": 3.52, "band_gap_with_spin_orbit_eV": null}, "structure": {"cell": {"a": 3.892, "c": 19.261}, "sites": [["Eu", "6c", 0, 0, 0.2421], ["O", "6c", 0, 0, 0.1224], ["F", "6c", 0, 0, 0.3705]], "relaxed_in": "r²SCAN", "starting_structure": "a calculated one from the Materials Project"}, "ground_state": {"method": "r²SCAN", "program": "dft", "energy_above_hull_meV_per_atom": 0, "band_gap_eV": 0.42, "magnetic_order": "antiferromagnetic", "kind_of_order_is_decided_in_this_method": false}, "notes_on_the_results": {"notes": ["The remaining notes are on the crystal's structure and ground state.", "Its Eu has a moment of about 6 μB, which marks it as trivalent, or nearly so. The real trivalent ion has no moment in its ground state, since its orbital moment, which is left out here, cancels its spin. r²SCAN also puts its one empty majority-spin 4f level at or just above the Fermi level, which closes any real gap or makes it far too narrow.", "The magnetic order is undecided, since the lowest states are too close to rank with confidence.", "The gap depends on the order: in r²SCAN and on the same k-points, another state, with a net moment of 6.0 μB per formula unit, has a gap that is 0.15 eV narrower."]}, "run_times": {"this_property": ["HSE06 single point with band energies (12 atoms, 49 k-points, bands at 5 k-points, spin-polarised): 24 s on 16 vCPUs (AMD EPYC)."]}}